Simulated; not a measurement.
{"formula": "CoSnF6", "space_group": "R-3", "property": "quasiparticle band gap", "method": {"name": "G₀W₀ from r²SCAN, without phonons or spin–orbit coupling, but for the values that name the coupling", "program": "VASP 6.6.1", "known_error": "In our tests on 16 magnetic insulators of 3d metals, G₀W₀ from r²SCAN missed the measured gap, mostly an optical one, by 0.35 eV on average and by 1.1 at worst, and was usually too narrow."}, "notes": ["The d orbitals of Co are filled as in the ground state, but neither r²SCAN nor G₀W₀ has a U.", "Whether the gap is direct is judged in the zone of the magnetic cell, which is twice as large as the crystal's primitive cell and folds its bands.", "Excitations within a partly filled d shell can absorb light far below this gap.", "VASP gives the quasiparticle levels, in the ground state's magnetic order, and our own scripts extrapolate them in k-points and basis and interpolate them between k-points.", "The remaining notes are on the crystal's structure and ground state.", "r²SCAN+U can choose the wrong magnetic order, or give one to a crystal that really has none."], "caution": "Some of these results are doubtful; see the notes after them.", "structure": {"cell": {"a": 5.183, "c": 13.849}, "sites": [["Co", "3a", 0, 0, 0], ["Sn", "3b", 0, 0, 0.5], ["F", "18f", 0.0066, 0.3738, 0.2489]], "relaxed_in": "r²SCAN+U (U = 2.3 eV on Co)", "starting_structure": "a calculated one from the Materials Project"}, "values": {"band_gap_eV": 5.52, "gap_type": "direct, or nearly so", "least_direct_gap_eV": 5.52, "numerical_error_eV": 0.17, "band_gap_with_spin_orbit_eV": 5.5, "band_gap_in_r²SCAN_eV": 1.95, "quasiparticle_weight_at_valence_top": 0.74, "quasiparticle_weight_at_conduction_bottom": 0.82}, "ground_state": {"method": "r²SCAN+U", "program": "our DFT code", "energy_above_hull_meV_per_atom": 0, "band_gap_eV": 3.33, "band_gap_with_spin_orbit_eV": 3.33, "magnetic_order": "antiferromagnetic"}, "notes_on_the_results": {"notes": ["Other k-points, in another valley or along a flat band, lie so near an edge in energy that whether the gap is direct is too close to tell.", "By their charge within the atoms' spheres, the states at the top are 86% Co d, and those at the bottom 19% Co d, 18% Sn s and 12% F p. At the k-points that were calculated, the lowest empty level with 35% or more of its charge in d orbitals lies 0.66 eV above the bottom. It has 70% in them, with most on Co. In r²SCAN a d level is the lowest. In these runs r²SCAN's own gap is 1.95 eV, and these two states lie 2.23 eV apart in it. The electrons' permittivity ε∞, in the RPA on r²SCAN's orbitals, is 2.2 on the finest mesh. The quasiparticles' weights Z are 0.74 at the top and 0.82 at the bottom.", "Convergence: meshes of 8 and 16 k-points, with the screening and the empty bands cut off at 100 eV, put the two edge states 5.42 eV apart. Extrapolating the mesh changes that by −0.01 eV, and extrapolating the basis by +0.10 eV. These steps are numerical, and only their sum is G₀W₀'s gap. The basis's effect was found on a coarse mesh, in the chemical cell with parallel spins, with cutoffs of up to 400 eV, and carried to these states by a fit on their orbitals. The gap's numerical error is about ±0.17 eV, mostly from the basis.", "With spin–orbit coupling and the spins along c, the gap is 5.50 eV and the lowest empty d level lies 0.65 eV above the bottom. The shifts are those of like states in self-consistent r²SCAN+U, at the edges' k-points and others near them in energy. That run has a U of 4 eV, starts from the collinear filling of the d orbitals, and tries no other."]}, "run_times": {"this_property": ["VASP, G₀W₀@r²SCAN quasiparticle energies with ground states in r²SCAN+U and r²SCAN, 4 runs (spin-polarised): from 6.0 min (8 atoms, 4 k-points, 1,056 bands, 260 eV screening cutoff) to 17 min (16 atoms, 16 k-points, 576 bands, 100 eV screening cutoff) on 16 vCPUs, summing to 39 min.", "VASP, G₀W₀@r²SCAN quasiparticle energies with ground states in r²SCAN+U and r²SCAN (8 atoms, 4 k-points, 1,984 bands, 400 eV screening cutoff, spin-polarised): 14 min on 32 vCPUs (AMD EPYC).", "VASP, r²SCAN+U band energies with and without spin–orbit coupling, including ground states in r²SCAN+U and r²SCAN (16 atoms, 4 k-points, spin-polarised): 13 min on 16 vCPUs (AMD EPYC).", "Together these used 22 vCPU-hours."]}}